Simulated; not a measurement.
{"formula": "Ca2Pt2Ga", "space_group": "C2/c", "property": "Seebeck coefficient against doping and temperature", "of": {"carriers": "holes"}, "method": {"name": "Boltzmann equation at a constant relaxation time, on HSE06's bands with spin–orbit coupling, as our own script fitted them to its levels and r²SCAN's", "program": "The DFT code and BoltzTraP2 26.3.1", "known_error": "In our tests on five undoped semimetals at 300 K, it had the wrong sign in two, and missed the measured coefficients by 8 to 79 μV/K, while it gave another, Fe₂VAl, a false gap of about 1 eV. In later tests with the DFT code on ScAs and WSi₂, whose bands overlap by over 1 eV, it had the right signs, and missed their small coefficients by up to 7 μV/K. Our only test on a doped crystal whose bands overlap by over 0.1 eV in r²SCAN was Cu₃SbSe₄, which is really a semiconductor, and there it missed measured coefficients by up to 370 μV/K."}, "notes": ["BoltzTraP2 interpolated the bands from 741 k-points that symmetry leaves distinct, and misses further points near the edges by about 8 meV.", "Each mass is that of one parabolic band with as many holes and the same conductivity or Seebeck coefficient. Those are of the holes alone, and count the undoped crystal's own among them.", "The values without an axis are for grains of all orientations side by side. In so low a symmetry the axes are the conductivity's principal ones, which are found anew at each doping and temperature.", "While one sign of carrier conducts, the coefficient depends on how the relaxation time changes with energy, and not on its length. The second set of values has scattering in proportion to the density of states, which in doped crystals missed measurements by more, nearly always falling short, and sometimes had the wrong sign. Among undoped semimetals it had the measured sign in CoSi, NbP, NbAs, TaAs and ScAs, but on r²SCAN's bands not in Fe₂VAl.", "Doping only moves the Fermi level in the static crystal's bands, which is crude at 10²¹ per cm³. Phonon drag and polarons are left out, and whether the crystal can be so doped or so heated isn't calculated."], "caution": "Some of these results are doubtful; see the notes after them.", "structure": {"cell": {"a": 9.816, "b": 5.656, "c": 7.786, "beta": 102.49}, "sites": [["Ca", "8f", 0.1499, 0.1365, 0.1496], ["Pt", "8f", 0.1303, 0.3658, 0.5031], ["Ga", "4e", 0, 0.6264, 0.25]], "relaxed_in": "r²SCAN", "starting_structure": "a calculated one from the Materials Project"}, "values": {"seebeck_coefficient_microvolt_per_K": null}, "ground_state": {"method": "r²SCAN", "program": "dft", "energy_above_hull_meV_per_atom": 0, "magnetic_order": "none"}, "notes_on_the_results": {"notes": ["The fit to HSE06's levels misses by more than our check allows. So the figures are only a guide, and aren't counted as this crystal's values.", "The bands are r²SCAN's, corrected by a fit to HSE06's own levels at 62 k-points. Near the edges the fit misses a point that is left out of it by about 30 meV, on average.", "The bands have an overlap of 0.71 eV, against an overlap of 0.50 eV in r²SCAN with spin–orbit coupling. A narrow gap or an overlap can change much with the method, and these results with it. HSE06 was made self-consistent on a thin k-mesh, which can widen a narrow gap by about 0.05 eV.", "Within 0.3 eV of their top, the valence bands have maxima at Γ (one valley), at a point near k = (0.31, 0, 0.29) (2 valleys, 0.07 eV lower), at the zone-boundary point k = (0, 0, 0.5) (one valley, 0.08 eV lower), at the zone-boundary point k = (1, 0, −0.5) (one valley, 0.15 eV lower) and further off at other points. Here k is in the reciprocal axes of the conventional cell. Valleys with a barrier of under 15 meV between them count as one.", "If the real crystal has a gap, even HSE06 may leave it too narrow or closed, since the structure was relaxed without one, which can move the bonds that set it.", "The undoped crystal's own electrons and holes change the coefficient by 10 μV/K or more up to 10²¹ per cm³ at 300 K, up to 10²¹ at 600 K and up to 10²¹ at 900 K, and the second set's often at heavier doping and lower temperature too. Those values hang on the overlap, and on giving electrons and holes the same relaxation time.", "The undoped values hang on the overlap, and the coefficient above all on the assumption that electrons and holes have the same relaxation time. At 300, 600 and 900 K the two sets disagree even in its sign, so the bands alone don't settle it.", "The highest power factor is sought among the dopings of 10¹⁷ to 10²¹ per cm³ that give the coefficient the carriers' own sign, and leave the Fermi level within 0.5 eV of the overlap. At 900 K it is still rising at one of those limits. At 300, 600 and 900 K its coefficient is under 100 μV/K in size, so the carriers' own conduction of heat would leave a poor thermoelectric."]}, "run_times": {"this_property": ["r²SCAN+SOC single point with band energies, 13 runs (10 atoms, 240 k-points): from 24 s (bands at 8 k-points) to 60 s (bands at 99 k-points) on 16 vCPUs (AMD EPYC), summing to 9.2 min.", "Gaussian-process model of a hybrid's correction to the bands, 5 runs: 2 s each on 4 vCPUs (AMD EPYC), summing to 10 s.", "HSE06+SOC single point with band energies, 4 runs (10 atoms, 18 k-points, light settings): from 7.4 min (bands at 12 k-points) to 11 min (bands at 18 k-points) on 16 vCPUs (AMD EPYC), summing to 35 min.", "BoltzTraP2, band interpolation and Boltzmann transport (10 atoms, 10 bands, 741 irreducible k-points): 37 s on 4 vCPUs (AMD EPYC).", "BoltzTraP2, band interpolation and search for valleys (10 atoms, 10 bands, 741 irreducible k-points): 33 s on 4 vCPUs (AMD EPYC).", "Together these used 12 vCPU-hours."]}}